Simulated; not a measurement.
{"material": "amorphous Hf₅₂Si₃₃La₁₅ oxide", "family": "amorphous high-κ oxides", "design": {"base": "Hf", "second": "Si", "second_percent": 33, "third": "La", "third_percent": 15, "fourth": null, "fourth_percent": 0, "nitrogen": 0}, "nominal_atomic_percent": {"Hf": 17.78, "La": 5.13, "O": 65.81, "Si": 11.28}, "method": "One cell of this glass, which learned potentials quenched from the melt and DFT then relaxed. One cell's values scatter about the glass's. Springs kept the hot anions from pairing. So fast a quench leaves more disorder than a real glass has, and the composition may really crystallise or unmix. VASP then calculated the cells in r²SCAN+rVV10 at one k-point, without spin. A cell counts as relaxed if no force is over 0.15 eV/Å. A learned potential proposes how the ions follow a strain or a field, and directions in which it slides are pinned. That can leave one cell's modulus a fifth too high. The moduli are Voigt's averages, an upper bound. Neighbours are counted within 1.32 times the cation's usual distance to its three nearest anions, and their means are over the cations. The mean bond length averages each kind of bond's median. The formation energy is from the elements' crystals and molecules, whose runs had their own cutoff and k-meshes, with no correction. The electrons' responses are plain r²SCAN's. The spectrum is of independent electrons on a finer mesh, with the empty bands raised by HSE06's shift. Tauc's line is fitted where α is 30,000 to 200,000 per cm, and no gap is given where it ends well below the cells' lowest transitions. The index is at 633 nm, from ε∞ in a finite field, with that spectrum's dispersion.", "check_against_measurements": {"summary": "Against measurements on dense films and bulk glasses of oxides and oxynitrides, this method's mean error, and its root-mean-square error in a change, were: density 1% low and 5% (45 cases); Young's modulus 18% low and 21% (29 cases); index 1% high and 3% (34 cases); dielectric constant κ 3% low and 37% (76 cases); Tauc gap 13% low and 23% (31 cases, and 1 with no value). Over amorphous materials of all sorts, they were 1% high and 2% for 50 bond lengths, and 1% high and 13% for 53 coordination numbers. No formation energy or thermal conductivity was compared.", "properties": {"density": {"bar": "met", "least_change_taken_as_resolved": "12%"}, "Young's modulus": {"bar": "missed, with an error in a change of 21% (23% among films), against a bar of 11% and 64% for predicting no change", "least_change_taken_as_resolved": "26%"}, "refractive index": {"bar": "missed, with an error in a change of 4.1% among films, against a bar of 3.5% and 19% for predicting no change", "least_change_taken_as_resolved": "7%"}, "dielectric constant κ": {"bar": "missed, with an error in a change of 37% (45% among films), against a bar of 15% and 90% for predicting no change", "least_change_taken_as_resolved": "57%"}, "Tauc gap": {"bar": "missed, with an error in a change of 23%, against a bar of 9% and 39% for predicting no change", "least_change_taken_as_resolved": "26%"}, "mean bond length": {"bar": "missed, with an error in a change of 2.7% among films, against a bar of 2% and 22% for predicting no change", "least_change_taken_as_resolved": "4%"}, "mean coordination number": {"bar": "missed, with an error in a change of 13% (15% among films), against a bar of 10% and 69% for predicting no change", "least_change_taken_as_resolved": "17%"}}}, "atoms_in_the_cell": {"Hf": 18, "La": 6, "O": 67, "Si": 11}, "density_g_per_cm3": 6.862, "youngs_modulus_gpa": 111.655, "mean_coordination": 5.743, "mean_bond_length_angstrom": 2.09, "formation_energy_ev_per_atom": -3.501, "bulk_modulus_gpa": 84.17, "shear_modulus_gpa": 43.652, "failures": [], "structure_from_the_learned_potential": {"cubic_cell_side_angstrom": 11.054, "positions_angstrom": {"Hf": [[9.959, 4.203, 4.526], [6.952, 6.605, 9.294], [7.574, 3.11, 7.749], [10.684, 5.51, 1.661], [10.678, 7.149, 9.899], [7.539, 9.932, 3.374], [10.7, 7.968, 4.556], [5.052, 4.03, 10.258], [1.848, 2.33, 4.344], [6.27, 6.455, 6.436], [4.74, 6.03, 2.529], [4.648, 9.161, 4.522], [3.234, 6.835, 9.97], [6.252, 0.989, 9.864], [2.532, 3.939, 1.176], [5.216, 8.948, 0.639], [2.11, 7.73, 1.88], [4.364, 9.016, 7.799]], "La": [[9.684, 1.905, 1.403], [3.628, 1.217, 7.457], [2.524, 5.911, 6.201], [9.502, 11.05, 9.259], [4.905, 1.239, 2.159], [0.764, 3.748, 8.946]], "O": [[1.162, 9.477, 2.462], [2.901, 2.65, 2.663], [1.094, 2.753, 0.317], [1.596, 1.196, 6.087], [9.139, 5.591, 3.154], [9.119, 0.288, 3.113], [6.95, 4.629, 10.635], [10.946, 3.819, 2.739], [0.183, 5.358, 10.755], [3.593, 7.603, 3.408], [2.459, 9.891, 7.791], [8.368, 6.865, 7.289], [3.325, 9.394, 1.34], [8.126, 9.417, 1.527], [5.85, 3.288, 3.869], [9.195, 8.754, 10.115], [1.507, 7.564, 10.949], [6.729, 0.876, 3.74], [3.274, 10.942, 3.44], [1.05, 8.221, 6.075], [5.122, 10.861, 8.602], [5.663, 10.774, 0.282], [3.014, 4.597, 10.309], [2.353, 0.59, 1.021], [6.63, 6.687, 2.569], [8.066, 1.07, 10.971], [5.68, 2.752, 8.727], [7.014, 2.409, 5.985], [1.85, 5.6, 1.83], [3.809, 4.936, 3.963], [10.769, 5.908, 8.113], [10.115, 1.253, 5.472], [5.026, 4.822, 6.107], [4.328, 10.285, 6.098], [11.028, 10.471, 7.191], [2.218, 1.45, 9.449], [9.156, 4.262, 6.603], [6.952, 7.796, 11.042], [3.046, 7.263, 8.069], [4.036, 7.046, 0.95], [4.287, 8.605, 9.914], [4.571, 4.428, 1.314], [0.001, 0.545, 10.874], [8.83, 6.027, 9.886], [4.582, 7.611, 5.943], [6.785, 5.062, 7.926], [0.437, 7.07, 3.033], [10.717, 1.819, 7.972], [8.975, 3.475, 9.304], [3.716, 2.611, 5.297], [10.488, 9.893, 4.654], [2.366, 4.264, 7.55], [8.522, 2.917, 3.849], [5.068, 6.013, 9.699], [7.325, 5.946, 4.882], [0.342, 8.494, 8.646], [0.804, 3.8, 5.118], [5.631, 9.667, 2.652], [9.198, 4.175, 0.836], [6.592, 9.075, 4.904], [9.63, 7.222, 0.932], [10.285, 6.166, 5.522], [7.714, 1.166, 8.369], [8.706, 8.037, 3.798], [0.535, 1.07, 3.357], [5.055, 2.191, 0.059], [6.132, 7.873, 7.983]], "Si": [[9.575, 5.835, 7.004], [8.483, 8.302, 0.459], [8.561, 4.505, 10.461], [7.121, 2.325, 4.4], [10.365, 0.328, 4.124], [4.655, 3.867, 4.863], [2.387, 10.471, 2.161], [0.11, 0.977, 6.706], [7.926, 6.605, 3.553], [1.475, 1.221, 10.847], [1.051, 9.211, 7.406]]}}, "structure_relaxed_by_dft": {"cubic_cell_side_angstrom": 10.951, "positions_angstrom": {"Hf": [[9.93, 4.144, 4.504], [6.817, 6.596, 9.229], [7.509, 3.174, 7.673], [10.635, 5.42, 1.62], [10.556, 7.159, 9.798], [7.614, 9.725, 3.485], [10.659, 8.021, 4.389], [4.957, 3.986, 10.163], [1.918, 2.377, 4.301], [6.327, 6.662, 6.257], [4.652, 5.886, 2.528], [4.565, 9.053, 4.535], [3.099, 6.732, 9.94], [6.204, 0.965, 9.781], [2.446, 3.803, 1.173], [5.025, 8.866, 0.741], [2.072, 7.637, 1.947], [4.262, 8.943, 7.802]], "La": [[9.568, 1.877, 1.117], [3.682, 1.269, 7.394], [2.506, 5.871, 6.125], [9.363, 10.809, 8.945], [4.907, 1.088, 2.197], [0.769, 3.734, 8.819]], "O": [[1.07, 9.235, 2.89], [2.933, 2.467, 2.576], [1.004, 2.649, 0.255], [1.675, 1.282, 6.04], [9.121, 5.405, 3.068], [9.13, 0.436, 2.853], [6.855, 4.639, 10.513], [0.088, 3.68, 2.698], [0.203, 5.332, 10.585], [3.548, 7.43, 3.498], [2.405, 9.885, 7.696], [8.379, 6.974, 7.128], [3.171, 9.359, 1.599], [8.116, 9.336, 1.627], [5.809, 3.21, 3.74], [9.001, 8.677, 10.039], [1.408, 7.594, 10.914], [6.772, 0.774, 3.847], [3.256, 10.825, 3.611], [1.04, 8.286, 5.928], [5.058, 10.743, 8.596], [5.568, 10.654, 0.331], [2.919, 4.496, 10.213], [2.102, 0.451, 1.093], [6.565, 6.435, 2.592], [8.013, 0.872, 10.757], [5.608, 2.754, 8.63], [6.901, 2.497, 5.927], [1.896, 5.538, 1.751], [3.629, 4.724, 3.849], [10.743, 5.965, 8.0], [10.206, 1.44, 5.198], [5.06, 4.98, 5.843], [4.426, 10.222, 6.103], [10.906, 10.467, 6.912], [2.304, 1.399, 9.397], [9.174, 4.291, 6.561], [6.805, 7.744, 0.104], [2.816, 7.227, 8.082], [3.95, 6.993, 1.0], [4.15, 8.525, 9.899], [4.472, 4.359, 1.268], [10.908, 0.441, 10.553], [8.732, 6.023, 9.742], [4.411, 7.603, 6.039], [6.758, 5.148, 7.782], [0.407, 6.876, 2.973], [10.579, 1.873, 7.81], [8.891, 3.438, 9.255], [3.762, 2.585, 5.264], [9.809, 9.861, 4.591], [2.47, 4.192, 7.486], [8.473, 2.906, 3.812], [4.944, 5.968, 9.599], [7.458, 5.73, 4.906], [0.175, 8.612, 8.521], [0.904, 3.859, 5.114], [5.655, 9.535, 2.755], [9.104, 4.176, 0.825], [6.534, 8.57, 4.922], [9.529, 7.135, 0.922], [10.294, 6.191, 5.384], [7.617, 1.194, 8.212], [8.665, 7.823, 3.698], [0.82, 0.712, 3.345], [5.146, 2.181, 0.128], [6.103, 7.925, 7.948]], "Si": [[9.561, 5.904, 6.863], [8.356, 8.22, 0.519], [8.467, 4.526, 10.356], [7.092, 2.302, 4.357], [10.272, 0.337, 3.958], [4.665, 3.846, 4.774], [2.113, 10.473, 2.478], [0.16, 1.09, 6.549], [7.901, 6.377, 3.52], [1.43, 1.102, 10.707], [1.007, 9.219, 7.287]]}}, "run_times": ["melt and quench on the learned potential PET-MAD-S 1.6 (with VASP's single points, to correct its pressure), 6 runs (100 to 102 atoms): 5,151 to 7,364 s each on 4 vCPUs (AMD EPYC).", "r²SCAN+rVV10 relaxation in VASP, 6 runs (100 to 102 atoms): 292 to 3,160 s each on 16 vCPUs (AMD EPYC, Intel Xeon).", "r²SCAN response to a field in VASP, 4 runs (100 to 102 atoms): 1,309 to 2,462 s each on 16 vCPUs (AMD EPYC, Intel Xeon).", "r²SCAN+rVV10 force constants in VASP, 4 runs (100 to 102 atoms): 553 to 827 s each on 16 vCPUs (AMD EPYC).", "r²SCAN+rVV10 elastic constants in VASP, 6 runs (100 to 102 atoms): 1,068 to 1,814 s each on 16 vCPUs (AMD EPYC, Intel Xeon).", "HSE06 levels in VASP, 4 runs (100 to 102 atoms): 227 to 406 s each on 16 vCPUs (AMD EPYC, Intel Xeon).", "r²SCAN optical spectrum in VASP, 4 runs (100 to 102 atoms): 650 to 830 s each on 16 vCPUs (AMD EPYC, Intel Xeon)."]}